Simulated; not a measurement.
{"step": "SiCl* → Cl* + Si*", "face": "ZrSi₂(021)", "about": "Part of a network of reactions for the thermal atomic layer deposition of ZrSi2 on itself. The slab was cut from the crystal at rev-vdW-DF2's lattice (a = 3.698, b = 14.789, c = 3.674 Å), and is 8.9 Å thick, with its lowest 56% of atoms held and Si outermost. In rev-vdW-DF2 it had the lowest surface energy, by only 2.8%, of 36 endings of 9 low-index faces that aren't polar, each in its smallest cell, at chemical potentials midway between those of the film's equilibria with its two neighbouring solids. In rev-vdW-DF2's tests of this slab with Cl, CO and an adatom, a finer k-mesh than the energies' moved an energy of adsorption by up to 0.02 eV (1.3%), a wider cell (where the site was the same) by 0.03 eV (2.3%), and more held layers by 0.10 eV (7.1%), where the percentages are of those energies' mean size. By rev-vdW-DF2's static energies this ending would take up more Si even at the film's Si-poor limit, so a lone fragment here binds to a face that would probably be partly covered.", "method": "Plane-wave PAW DFT in our DFT code. rev-vdW-DF2 made the structures and vibrations, from starts that learned potentials proposed, and r²SCAN+rVV10, optB88-vdW and RPBE are single points on those structures. optB88-vdW is close kin to rev-vdW-DF2, so their agreement shows little, and RPBE has no dispersion, so it binds large fragments too weakly. A star marks what is adsorbed. Each fragment is alone in its cell on a clean face, where a film that grows is crowded and rough. Energies are electronic, with no zero-point energy unless they say so. The slab is Zr18Si36, with its lowest 30 atoms held, in a cell of 0.92 nm² by 25 Å, with a dipole correction. Its k-mesh is 2×2 shifted for structures and 3×3 for energies, which are extrapolated from a Gaussian smearing of 0.2 eV. Each energy had a search for lower electronic states. rev-vdW-DF2's also tested for a magnet, and the other methods have spin only where it found one. Wavenumbers are with the slab held still, so by the reduced mass the stretch of a bond to one of its atoms is too low, by up to about half where that atom is much the lighter. Reactants and products are each at their lowest found, and apart, from runs that aren't among those timed here. Atoms count as bonded within 1.22 times the sum of their covalent radii plus 0.1 Å, and hollows of different stacking aren't told apart.", "search": "The learned potential PET-MAD began 18 scans and 40 guesses with the bonds half made, and refined the lowest, which it also tried at 24 other places. Another learned potential climbed from 32 copies of the lowest tops. DFT tried 4 of the lowest paths, and a lower one may exist. Moves between sites and conformers are taken to be faster than the step. One calculator jumped between all these structures, which is the likely cause of any warning on its trajectory's energy.", "known_errors": ["Against 15 barriers of small molecules on Ru, Rh, Ir and NiAl, derived from measurements (three are those of functionals that match molecular beams, one of them RPBE), the mean absolute error was 0.41 eV (46% of the mean size) in rev-vdW-DF2, 0.50 (55%) in r²SCAN+rVV10, 0.35 (39%) in optB88-vdW and 0.16 (18%) in RPBE. On average rev-vdW-DF2 put the 7 from the gas 0.56 eV (77%) too low, the 5 splittings on the surface 0.29 eV (31%) too low and the 3 recombinations 0.28 eV (22%) too high. In rev-vdW-DF2, 29 differences between them of over 0.2 eV (0.87 on average) were 58% off, and 86% had the right sign. So rev-vdW-DF2 missed our pass mark (0.2 eV and 25%, with differences under 50% off and 85% right in sign). RPBE met it. Trends between faces are barely tested. No measured case had a halogen, a precursor or a large ligand, or was on Mo or a silicide.", "A random 162 steps were searched again on PET-MAD alone, about three times as hard and from another seed. In rev-vdW-DF2 its top was over 0.1 eV lower (about 14% of a typical barrier) in 24, and that much higher in 11. Only 10 of the lower ones were converged saddles that lead to the products, and those were at most 0.5 eV lower.", "As a test of the program alone, VASP made r²SCAN+rVV10 single points on the same structures for 1099 steps of smaller fragments without spin. Its barriers differed from our DFT code's by a mean 0.004 eV (0.6% of their mean size), and by at most 0.03."], "outcome": "The top is a saddle that was converged on DFT's forces, with a negative curvature along its mode. DFT relaxations from its two sides gave the structures before and after it. Those could stop at 0.05 eV/Å, so either may be a shelf and no true minimum.", "top_above_the_reactants_eV": {"rev-vdW-DF2": 0.64, "r²SCAN+rVV10": 0.83, "optB88-vdW": 0.59, "RPBE": 0.93, "range": "0.34 eV, 45% of their mean size (0.24 eV without RPBE)"}, "reaction_energy_eV": {"rev-vdW-DF2": -0.39, "r²SCAN+rVV10": -0.43, "optB88-vdW": -0.43, "RPBE": -0.15, "range": "0.28 eV, 80% of their mean size (0.04 eV without RPBE)", "signs": "agree"}, "rates": {"about": "By transition-state theory, at kT/h over the highest in free energy of the top and the two sides, with no tunnelling, diffusion or count of equivalent paths. Where two fragments meet, a constant is per site, and is to be multiplied by both coverages. The adsorbate's atoms vibrate harmonically on a rigid slab, with imaginary modes and those under 50 cm⁻¹ raised to that, which understates the entropy of what is loosely bound.", "°C": [200, 300, 400], "forward": {"rev-vdW-DF2_zero_point_change_to_the_top_eV": -0.02, "rev-vdW-DF2_prefactor_over_the_top_at_300_°C_per_s": "2.3e+12", "log10_rate_constant_per_s": {"rev-vdW-DF2": [5.8, 7.0, 7.8], "r²SCAN+rVV10": [3.8, 5.3, 6.4], "optB88-vdW": [6.3, 7.4, 8.2], "RPBE": [2.7, 4.4, 5.6], "range": [3.6, 3.0, 2.6], "range_without_RPBE": [2.5, 2.1, 1.8]}}, "backward": {"rev-vdW-DF2_zero_point_change_to_the_top_eV": -0.02, "rev-vdW-DF2_prefactor_over_the_top_at_300_°C_per_s": "4.5e+12", "log10_rate_constant_per_s": {"rev-vdW-DF2": [1.8, 3.8, 5.1], "r²SCAN+rVV10": [-0.5, 1.8, 3.4], "optB88-vdW": [2.0, 3.8, 5.2], "RPBE": [1.3, 3.3, 4.7], "range": [2.5, 2.0, 1.8], "range_without_RPBE": [2.5, 2.0, 1.8]}}}, "in_rev-vdW-DF2": {"apart": {"SiCl*": "Si to 3 Si and 2 Zr", "Cl*": "Cl to 1 Si and 1 Zr", "Si*": "Si to 2 Si and 2 Zr"}, "along_the_path": {"before": {"eV_against_the_top_on_the_structures_mesh": -0.08, "parting_Si1–Cl2_Å": 2.25, "bonded": "Si to 2 Si and 2 Zr; Cl to 1 Zr"}, "top": {"eV_against_the_top_on_the_structures_mesh": 0.0, "parting_Si1–Cl2_Å": 2.58, "bonded": "Si to 2 Si and 2 Zr; Cl to 1 Si and 1 Zr"}, "after": {"eV_against_the_top_on_the_structures_mesh": -0.92, "parting_Si1–Cl2_Å": 4.63, "bonded": "Si to 2 Si and 2 Zr; Cl to 1 Si and 1 Zr"}}, "at_the_top": {"bonds_to_the_slab_Å": {"Si1–Si(s)": [2.35, 2.39], "Si1–Zr(s)": [3.02, 3.18], "Cl2–Si(s)": [2.56], "Cl2–Zr(s)": [2.75]}, "own_bonds_Å": {"Si1–Cl2": 2.58}, "bader_charge_e": -0.46, "bader_charges_e": {"Si1": 0.15, "Cl2": -0.61}, "work_function_eV": {"clean": 4.95, "with_it": 4.96}, "d_band_centre_of_the_bonded_atoms_when_clean_eV": 1.29, "largest_move_of_a_slab_atom_Å": 0.14, "wavenumbers_cm-1": "115i 101 120 185 214 270", "structure_Å": "Si1 0.00 0.00 1.15; Cl2 0.91 2.41 1.33; Zr(s) 1.49 1.53 -1.21; Zr(s) -0.61 -1.62 -1.33; Si(s) -1.34 1.05 -0.47; Si(s) 1.88 -1.04 0.10; Si(s) 0.87 4.29 -0.40"}}, "run_times": ["a search for a fragment's poses with the learned potential PET-MAD (56 atoms): 64 s on 16 vCPUs (Intel Xeon).", "a search for a step's saddles with the learned potential PET-MAD (56 atoms): 399 s on 16 vCPUs (Intel Xeon).", "rev-vdW-DF2 search for a saddle and its ends in our DFT code, with the learned potential PET-MAD choosing the steps, 2 runs (56 atoms): 198 to 763 s each on 16 vCPUs (AMD EPYC).", "rev-vdW-DF2 relaxation of a slab in our DFT code (54 atoms): 18 s on 16 vCPUs (AMD EPYC).", "rev-vdW-DF2 single point on a slab in our DFT code, with a search for lower electronic states, 3 runs (54 to 56 atoms): 11 to 319 s each on 16 vCPUs (AMD EPYC, Intel Xeon).", "r²SCAN+rVV10 single point on a slab in our DFT code, with a search for lower electronic states, 2 runs (54 to 56 atoms): 50 to 105 s each on 16 vCPUs (AMD EPYC, Intel Xeon).", "optB88-vdW single point on a slab in our DFT code, with a search for lower electronic states, 2 runs (54 to 56 atoms): 50 to 54 s each on 16 vCPUs (Intel Xeon).", "RPBE single point on a slab in our DFT code, with a search for lower electronic states, 2 runs (54 to 56 atoms): 16 to 25 s each on 16 vCPUs (AMD EPYC).", "searches for saddles and their ends with a learned potential, and not DFT (56 atoms): 15 s on one shared H100.", "rev-vdW-DF2 force constants of an adsorbate by finite differences in our DFT code (56 atoms): 76 s on 16 vCPUs (AMD EPYC)."]}